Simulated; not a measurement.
{"material": "amorphous SiO₂/largely crystalline HfO₂ with an oxide layer of 75% Mo and 25% Ta", "family": "dipole layers between amorphous silica and largely crystalline hafnia", "design": {"dopant": "Ta", "codopant": "Mo", "share": 75}, "added_cations_1e14_per_cm2": {"Mo": 5.44, "Ta": 1.81}, "method": "Learned potentials made this structure. NEP89 quenched the two films, and PET-MAD relaxed them, and then, with every mass set to 25 u, melted the middle of the stack at 5000 K, held it at 3200 K for 4.5 ps, cooled it to 1400 K in 9 ps and then to 100 K, and relaxed it. r²SCAN at 500 eV (PAW, Γ point, dipole correction) then relaxed it for up to 12 steps, towards 0.12 eV/Å. Atoms tagged 0 stayed where the potentials put them, and those tagged 2 moved as one body. The undoped stacks' and crystalline oxides' values were calculated beforehand in the DFT code, with the same PAW files. A threshold shift is the vacuum step of a blank, which is the same stack with a layer of HfO₂, less this stack's.", "check_against_measurements": "This method missed its check: for six elements, differences between mean shifts were 0.32 V off, where 0.25 was allowed and predicting no change gives 0.44. That supports a large change's direction, and not its size. The other quantities are unchecked. No measured shift was compared for Mo.", "limits": "There is no silicon channel, gate metal or fixed charge, and the layer was put at the interface by hand. The potentials have no explicit long-range electrostatics. PET-MAD's energies favour large dipoles more than r²SCAN's do, so it probably exaggerates differences between layers. The slab's free faces can set its gap. The melt's height is fixed by an assumed volume for each oxide, which the added thickness mostly repeats.", "note": "This is one small glass. Its step scatters from glass to glass by 0.6 to 1.2 V, depending on the layer, so only the mean of many is a prediction. A state's shares are as the DFT code divides it among the atoms, and another division would give other shares.", "zero_of_the_shifts": "The blank only adds HfO₂ to HfO₂, which should shift nothing, yet its vacuum step lies 0.26 ± 0.05 V from that of the stack with no layer, for an unknown cause. So the zero of these shifts is unsure by about that much, and those from the blank were mostly more negative than the measured ones.", "threshold_shift_of_all_cells_V": {"mean": -0.42, "standard_error": 0.08, "cells": 127, "mean_from_the_stack_with_no_layer": -0.156}, "r2SCAN": {"vacuum_step_hafnia_less_silica_eV": -0.121, "slab_gap_eV": 1.345, "highest_filled_state_shares": {"O": 0.94, "Si": 0.0, "Hf": 0.06, "Mo": 0.0, "Ta": 0.0}, "lowest_empty_state_shares": {"O": 0.37, "Si": 0.03, "Hf": 0.0, "Mo": 0.6, "Ta": 0.0}, "threshold_shift_V": -1.024, "largest_force_left_eV_per_angstrom": 0.078, "dopants": {"Mo": {"effective_coordination_number": 4.06, "oxygen_bond_angstrom": 1.787, "share_of_its_oxygens_on_Si": 0.52, "share_of_its_oxygens_on_Hf": 0.22}, "Ta": {"effective_coordination_number": 5.62, "oxygen_bond_angstrom": 1.97, "share_of_its_oxygens_on_Si": 0.0, "share_of_its_oxygens_on_Hf": 0.83}}, "Si_O_Si_bridges": 41, "oxygens_on_one_Si": 14, "O_O_bonds": 0}, "structure_from_the_learned_potentials": {"cell_angstrom": [10.5, 10.5, 31.0], "elements": "O O O O O O O O O Si O O Si Si O Si Si Si O O O O O O O Si O O O O O Si O O O O O O O O O O Si Si Si O Si O O O Si O O O Si Si O O Si Si Si O Si O Si Si O O Si O Si Si O Hf O O Hf Hf Hf O O Hf Hf O O O O Hf O O O O Hf Hf Hf Hf Hf O O O O Hf Hf O O O Hf O Hf O O O Hf Hf O O Hf O O Hf O Hf O O O Hf Hf O O O O O O Hf O O O O O O O O O O O O Mo O Ta O O Mo O O O Ta O O O Mo O O O O Mo O O Mo O O O O Mo O O", "tags": "0110111011010100010100100010011100100001110011011111110100010000010011112111221212211112112211111122211222221222112122222212122111112212221211111111111111111111111111111111111", "positions_angstrom": [[2.528, 2.356, 8.005], [2.562, 7.942, 11.148], [8.861, 8.756, 10.822], [9.384, 2.866, 5.732], [6.748, 1.957, 10.619], [7.715, 4.123, 11.435], [10.0, 2.948, 12.245], [5.701, 1.542, 8.39], [4.111, 1.883, 10.424], [2.109, 8.701, 9.776], [9.777, 0.232, 6.001], [9.478, 5.316, 10.094], [1.121, 2.605, 8.778], [0.029, 1.75, 16.247], [4.651, 5.591, 5.462], [5.046, 5.304, 8.616], [5.757, 1.38, 6.777], [9.686, 9.893, 10.025], [10.267, 6.33, 7.817], [1.655, 8.638, 16.496], [6.161, 8.542, 8.119], [0.676, 4.146, 8.622], [5.577, 7.05, 12.914], [8.3, 8.687, 6.45], [2.06, 7.514, 8.603], [2.782, 2.344, 6.386], [1.928, 2.638, 13.383], [6.246, 7.569, 5.676], [6.214, 5.723, 7.584], [8.601, 6.5, 12.223], [0.717, 9.42, 10.217], [8.154, 5.612, 10.954], [2.756, 3.814, 5.698], [6.211, 10.37, 6.303], [7.815, 1.637, 13.016], [10.495, 1.789, 7.937], [9.468, 9.701, 8.456], [2.093, 6.323, 6.293], [4.251, 1.66, 6.164], [3.013, 10.065, 9.574], [1.475, 1.863, 10.175], [5.954, 8.655, 10.843], [6.706, 8.83, 6.622], [8.045, 3.649, 6.318], [2.808, 0.936, 10.493], [2.635, 0.483, 12.04], [3.29, 5.213, 6.281], [7.62, 8.74, 13.038], [0.093, 4.34, 14.478], [4.783, 6.678, 9.452], [2.724, 1.223, 13.479], [5.453, 4.0, 9.496], [5.252, 9.675, 13.194], [2.612, 7.672, 13.982], [1.117, 7.121, 7.331], [5.084, 0.135, 14.466], [1.428, 1.684, 5.737], [7.371, 4.934, 5.49], [9.78, 4.975, 8.583], [0.36, 2.969, 13.612], [6.162, 5.963, 5.979], [6.855, 2.518, 6.342], [9.676, 9.382, 6.885], [8.59, 4.231, 7.758], [10.389, 1.69, 6.305], [6.086, 7.666, 9.549], [3.717, 4.89, 7.811], [0.492, 8.458, 6.64], [6.096, 8.518, 12.466], [7.23, 6.548, 9.982], [5.465, 2.389, 9.723], [8.905, 8.087, 12.296], [3.473, 9.165, 25.538], [7.1, 4.687, 20.002], [6.923, 5.471, 18.094], [3.499, 7.072, 17.834], [1.724, 2.764, 25.108], [1.725, 8.013, 25.105], [3.492, 4.26, 20.173], [6.976, 6.724, 25.474], [0.054, 8.116, 21.583], [3.473, 5.349, 24.007], [5.224, 8.012, 25.106], [5.604, 3.342, 20.36], [1.876, 8.39, 19.745], [3.233, 10.056, 18.036], [6.545, 0.514, 15.164], [10.478, 0.1, 24.007], [9.008, 6.089, 16.069], [3.453, 5.596, 21.834], [10.472, 3.915, 25.531], [5.223, 9.48, 23.718], [1.553, 1.823, 21.418], [6.651, 9.631, 20.017], [5.075, 7.1, 21.449], [8.599, 7.405, 21.552], [10.494, 4.325, 20.222], [6.933, 0.197, 18.051], [10.475, 6.726, 25.474], [3.476, 1.475, 25.48], [1.725, 4.229, 23.716], [1.455, 7.039, 18.121], [8.481, 7.037, 18.027], [8.727, 9.484, 23.714], [1.726, 1.502, 23.526], [8.728, 6.754, 23.52], [8.724, 2.762, 25.101], [10.475, 9.167, 25.532], [0.12, 9.578, 20.23], [6.972, 3.913, 25.527], [5.221, 1.501, 23.52], [6.976, 1.474, 25.471], [5.168, 1.678, 21.428], [1.746, 6.961, 21.459], [5.224, 6.752, 23.522], [10.447, 5.454, 18.1], [5.223, 2.763, 25.101], [8.724, 4.232, 23.713], [8.73, 1.504, 23.518], [10.474, 5.348, 24.006], [1.727, 6.751, 23.523], [6.975, 0.097, 24.005], [0.029, 2.975, 21.621], [3.474, 3.916, 25.534], [4.893, 8.537, 19.901], [6.973, 5.349, 24.006], [3.474, 0.098, 24.011], [5.07, 5.87, 19.833], [3.486, 0.295, 21.852], [10.213, 8.137, 18.388], [3.354, 8.242, 21.717], [1.752, 0.399, 19.886], [1.727, 9.477, 23.714], [8.726, 8.015, 25.102], [6.759, 8.224, 21.594], [3.474, 6.724, 25.478], [10.475, 1.474, 25.478], [5.222, 4.23, 23.711], [8.656, 9.299, 20.357], [6.975, 9.165, 25.531], [6.717, 0.404, 21.705], [3.414, 2.822, 21.587], [8.69, 6.283, 19.921], [6.974, 5.67, 21.813], [0.079, 5.619, 21.815], [2.134, 0.218, 14.599], [8.321, 2.28, 11.576], [1.868, 5.808, 19.77], [4.926, 5.889, 17.802], [4.287, 1.446, 13.945], [4.036, 4.329, 18.075], [10.431, 5.06, 16.209], [6.592, 4.512, 14.004], [4.308, 9.907, 15.69], [7.056, 8.145, 18.6], [3.39, 9.745, 20.22], [4.9, 0.492, 19.808], [3.903, 4.831, 13.815], [10.378, 8.303, 12.964], [2.546, 10.1, 16.43], [10.399, 3.242, 16.839], [9.207, 0.9, 16.732], [1.369, 6.064, 16.146], [1.735, 3.28, 19.772], [5.342, 5.64, 14.157], [8.682, 3.634, 19.737], [9.236, 0.856, 10.633], [7.669, 10.47, 16.514], [1.297, 0.985, 16.882], [8.102, 8.832, 16.308], [1.276, 5.816, 12.502], [0.198, 0.239, 21.845], [1.574, 7.461, 12.668], [10.345, 1.807, 14.644], [5.341, 6.175, 15.926]]}, "structure_after_r2SCAN": {"cell_angstrom": [10.5, 10.5, 31.0], "elements": "O O O O O O O O O Si O O Si Si O Si Si Si O O O O O O O Si O O O O O Si O O O O O O O O O O Si Si Si O Si O O O Si O O O Si Si O O Si Si Si O Si O Si Si O O Si O Si Si O Hf O O Hf Hf Hf O O Hf Hf O O O O Hf O O O O Hf Hf Hf Hf Hf O O O O Hf Hf O O O Hf O Hf O O O Hf Hf O O Hf O O Hf O Hf O O O Hf Hf O O O O O O Hf O O O O O O O O O O O O Mo O Ta O O Mo O O O Ta O O O Mo O O O O Mo O O Mo O O O O Mo O O", "tags": "0110111011010100010100100010011100100001110011011111110100010000010011112111221212211112112211111122211222221222112122222212122111112212221211111111111111111111111111111111111", "positions_angstrom": [[2.528, 2.356, 8.005], [2.508, 7.91, 11.176], [8.807, 8.71, 10.809], [9.384, 2.866, 5.732], [6.655, 1.928, 10.643], [7.654, 4.095, 11.391], [9.891, 2.944, 12.175], [5.701, 1.542, 8.39], [4.051, 1.871, 10.401], [2.072, 8.676, 9.807], [9.777, 0.232, 6.001], [9.444, 5.318, 10.085], [1.121, 2.605, 8.778], [-0.31, 1.714, 16.178], [4.651, 5.591, 5.462], [5.046, 5.304, 8.616], [5.757, 1.38, 6.777], [9.642, 9.856, 10.037], [10.267, 6.33, 7.817], [1.177, 8.66, 16.422], [6.161, 8.542, 8.119], [0.676, 4.146, 8.622], [5.495, 7.059, 12.95], [8.3, 8.687, 6.45], [2.06, 7.514, 8.603], [2.782, 2.344, 6.386], [1.712, 2.616, 13.424], [6.246, 7.569, 5.676], [6.214, 5.723, 7.584], [8.506, 6.473, 12.226], [0.67, 9.375, 10.246], [8.107, 5.581, 10.943], [2.756, 3.814, 5.698], [6.211, 10.37, 6.303], [7.742, 1.606, 13.019], [10.495, 1.789, 7.937], [9.468, 9.701, 8.456], [2.093, 6.323, 6.293], [4.251, 1.66, 6.164], [2.96, 10.047, 9.587], [1.429, 1.849, 10.164], [5.89, 8.649, 10.858], [6.706, 8.83, 6.622], [8.045, 3.649, 6.318], [2.753, 0.922, 10.496], [2.525, 0.485, 12.028], [3.29, 5.213, 6.281], [7.541, 8.747, 13.025], [-0.224, 4.314, 14.431], [4.764, 6.679, 9.439], [2.49, 1.192, 13.485], [5.429, 3.99, 9.488], [5.125, 9.656, 13.22], [2.501, 7.443, 13.999], [1.117, 7.121, 7.331], [4.803, 0.072, 14.506], [1.428, 1.684, 5.737], [7.371, 4.934, 5.49], [9.78, 4.975, 8.583], [0.14, 2.956, 13.613], [6.162, 5.963, 5.979], [6.855, 2.518, 6.342], [9.676, 9.382, 6.885], [8.59, 4.231, 7.758], [10.389, 1.69, 6.305], [6.062, 7.671, 9.561], [3.717, 4.89, 7.811], [0.492, 8.458, 6.64], [6.002, 8.522, 12.493], [7.194, 6.539, 9.974], [5.408, 2.381, 9.72], [8.818, 8.059, 12.298], [2.875, 9.17, 25.474], [6.511, 4.661, 19.928], [6.329, 5.432, 17.999], [2.958, 7.042, 17.74], [1.126, 2.769, 25.043], [1.127, 8.018, 25.041], [2.9, 4.241, 20.111], [6.378, 6.729, 25.41], [-0.496, 8.129, 21.522], [2.875, 5.354, 23.943], [4.626, 8.017, 25.042], [5.02, 3.321, 20.291], [1.316, 8.383, 19.661], [2.787, 9.997, 18.001], [6.233, 0.527, 15.211], [9.88, 0.104, 23.942], [8.451, 5.976, 15.982], [2.871, 5.59, 21.764], [9.874, 3.92, 25.467], [4.625, 9.484, 23.654], [0.97, 1.825, 21.35], [6.105, 9.604, 19.983], [4.522, 7.071, 21.377], [8.074, 7.364, 21.477], [9.879, 4.314, 20.18], [6.622, 0.177, 18.065], [9.877, 6.73, 25.41], [2.878, 1.48, 25.416], [1.127, 4.233, 23.652], [0.907, 7.018, 18.051], [7.896, 6.987, 17.939], [8.129, 9.488, 23.65], [1.128, 1.507, 23.462], [8.13, 6.759, 23.456], [8.126, 2.767, 25.036], [9.877, 9.171, 25.467], [-0.44, 9.579, 20.173], [6.374, 3.918, 25.463], [4.623, 1.505, 23.456], [6.378, 1.478, 25.407], [4.591, 1.659, 21.365], [1.176, 6.957, 21.397], [4.626, 6.756, 23.458], [9.909, 5.378, 18.033], [4.625, 2.768, 25.037], [8.126, 4.236, 23.648], [8.132, 1.508, 23.454], [9.876, 5.353, 23.941], [1.129, 6.755, 23.458], [6.377, 0.102, 23.941], [-0.538, 2.998, 21.596], [2.876, 3.921, 25.469], [4.347, 8.512, 19.862], [6.375, 5.353, 23.941], [2.876, 0.103, 23.947], [4.48, 5.842, 19.742], [2.907, 0.292, 21.784], [9.653, 8.054, 18.285], [2.779, 8.237, 21.649], [1.204, 0.392, 19.805], [1.129, 9.482, 23.65], [8.128, 8.02, 25.038], [6.22, 8.182, 21.526], [2.876, 6.728, 25.413], [9.877, 1.479, 25.413], [4.624, 4.234, 23.647], [8.112, 9.256, 20.279], [6.377, 9.169, 25.467], [6.139, 0.387, 21.653], [2.833, 2.81, 21.513], [8.121, 6.232, 19.832], [6.37, 5.639, 21.733], [-0.556, 5.657, 21.743], [1.84, 0.127, 14.501], [8.24, 2.232, 11.568], [1.287, 5.805, 19.708], [4.332, 5.803, 17.705], [4.031, 1.4, 14.0], [3.416, 4.268, 18.011], [9.918, 5.023, 16.162], [6.453, 4.524, 14.023], [3.982, 9.81, 15.674], [6.497, 8.094, 18.554], [2.835, 9.722, 20.168], [4.36, 0.474, 19.747], [3.863, 4.669, 13.281], [10.292, 8.258, 12.968], [2.173, 10.053, 16.37], [9.91, 3.181, 16.766], [8.959, 0.727, 16.653], [0.807, 6.102, 16.097], [1.126, 3.277, 19.715], [5.104, 5.54, 14.017], [8.084, 3.583, 19.692], [9.164, 0.813, 10.622], [7.343, 10.416, 16.527], [1.034, 1.044, 16.761], [7.605, 8.74, 16.323], [1.107, 5.771, 12.397], [-0.387, 0.251, 21.758], [1.473, 7.386, 12.663], [10.067, 1.763, 14.569], [4.69, 5.896, 15.783]]}, "run_times": ["melt and quench of 2 cells with the learned potential PET-MAD, 64 runs (175 atoms): 2,414 to 6,155 s each on 4 vCPUs (AMD EPYC, Intel Xeon).", "r²SCAN relaxation, 128 runs (175 atoms): 132 to 1,248 s each on 16 vCPUs (AMD EPYC, Intel Xeon).", "HSE06 single point, 4 runs (175 atoms): 655 to 1,782 s each on 16 vCPUs (AMD EPYC, Intel Xeon)."]}